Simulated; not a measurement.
{"formula": "V6WMn2", "space_group": "C2/m", "property": "relaxed structure and formation energy", "method": {"name": "r²SCAN", "program": "dft", "known_error": "On alloys and other crystals with few anions or none in our tests, it missed measured formation enthalpies by 0.05 eV per atom and volumes by 1.5% on average. Its competing phases and elements may have used any of our builds. Put on one zero, their energies agreed within 0.13 meV per atom in nine of ten, but about one magnetic run in fifty ended in another state."}, "notes": ["A learned potential took the relaxation's first steps, and DFT finished it. No distortion of lower symmetry was looked for, except any that an order of spins or orbitals brings, so the crystal may be unstable against one.", "The values with spin–orbit coupling rest on a further run, with no atom moved. All the others leave it out.", "The hull is built from a list of measured and predicted phases of these elements, in the same method. Most of those were relaxed by a learned potential and then loosely by DFT, which in a few left the potential's cell as it was.", "In our tests the cohesive energies of 22 transition metals missed by 0.4 eV per atom on average, and a compound carries its elements' errors in proportion.", "The states at the Fermi level are averaged over about 0.1 eV.", "A label such as V1 counts that element's sites, in the structure's order.", "The formation energy is relative to bcc V, bcc W and antiferromagnetic δ-Mn (lower in r²SCAN than its usual form).", "Our list of phases has no other structure of this formula, so none was compared."], "structure": {"cell": {"a": 9.366, "b": 2.932, "c": 8.872, "beta": 108.86}, "sites": [["V", "4i", 0.0061, 0, 0.3325], ["V", "4i", 0.3291, 0, 0.1158], ["V", "4i", 0.3311, 0, 0.4398], ["W", "2a", 0, 0, 0], ["Mn", "4i", 0.3311, 0, 0.7746]], "relaxed_in": "r²SCAN", "before_relaxation": {"source": "a calculated one from the Alexandria database", "space_group": "C2/m", "cell": {"a": 9.391, "b": 2.952, "c": 8.927, "beta": 108.62}, "sites": [["V", "4i", 0.0047, 0, 0.3328], ["V", "4i", 0.3294, 0, 0.1155], ["V", "4i", 0.3315, 0, 0.4411], ["W", "2a", 0, 0, 0], ["Mn", "4i", 0.3314, 0, 0.7741]]}}, "values": {"formation_energy_eV_per_atom": -0.059, "energy_above_hull_meV_per_atom": 63, "cohesive_energy_eV_per_atom": 4.78, "band_gap_eV": 0.0, "states_at_fermi_level_per_eV_per_atom": 0.74, "unenhanced_sommerfeld_coefficient_mJ_per_K2_per_mol_of_atoms": 1.75, "density_g_per_cm3": 8.63, "volume_Å3_per_atom": 12.81, "magnetic_order": "none", "formation_energy_with_spin_orbit_eV_per_atom": -0.057, "band_gap_with_spin_orbit_eV": 0.0, "states_at_fermi_level_with_spin_orbit_per_eV_per_atom": 0.74, "dimensions_of_bonding": 3, "is_polar": false, "nearest_neighbours_Å": {"V–Mn": 2.49, "W–Mn": 2.57}, "neighbours": {"V1": "3 Mn (2 at 2.51 and 1 at 2.99 Å), 10 V at 2.56 to 3.01 Å and 1 W at 2.93 Å", "V2": "4 Mn (2 at 2.51, 1 at 3.01 and 1 at 3.03 Å), 7 V at 2.56 to 2.93 Å and 3 W (2 at 2.61 and 1 at 2.92 Å)", "V3": "3 Mn (2 at 2.49 and 1 at 2.97 Å) and 11 V at 2.56 to 3.00 Å", "W": "4 Mn at 2.57 Å, 8 V (4 at 2.61, 2 at 2.92 and 2 at 2.93 Å) and 2 W at 2.93 Å", "Mn": "10 V (6 at 2.49 to 2.51 and 4 at 2.97 to 3.03 Å), 2 W at 2.57 Å and 2 Mn at 2.93 Å"}, "lowest_mixture_of_other_formulas": [{"formula": "VMn", "space_group": "Pm-3m", "share_of_atoms": 0.444, "formation_energy_eV_per_atom": -0.224, "structure_is_from": "the Materials Project"}, {"formula": "V9W", "space_group": "P2_1/m", "share_of_atoms": 0.318, "formation_energy_eV_per_atom": -0.027, "structure_is_by_analogy": true}, {"formula": "V2W", "space_group": "P-3m1", "share_of_atoms": 0.238, "formation_energy_eV_per_atom": -0.06, "structure_is_from": "Alexandria"}], "energy_above_that_mixture_meV_per_atom": 63}, "notes_on_the_results": {"notes": ["No lower state came from starting with parallel or opposed spins."]}, "run_times": {"relaxation_and_ground_state": ["The learned potential PET-OMat, first guess at the structure, which DFT may not use (9 atoms): 7 s on 4 vCPUs (Intel Xeon).", "r²SCAN single point, 3 runs (9 atoms): from 13 s (288 k-points, light settings) to 19 s (108 k-points, spin-polarised) on 4 vCPUs (AMD EPYC), summing to 49 s.", "r²SCAN single point, 29 runs: from 6 s (9 atoms, 288 k-points, spin-polarised, light settings) to 70 s (18 atoms, 144 k-points, spin-polarised, light settings) on 16 vCPUs (AMD EPYC), summing to 8.2 min.", "r²SCAN relaxation, 7 runs: from 13 s (9 atoms, 400 k-points, 6 steps) to 2.0 min (18 atoms, 144 k-points, spin-polarised, 12 steps) on 16 vCPUs (AMD EPYC), summing to 7.5 min.", "r²SCAN single point, 3 runs (spin-polarised, light settings): from 30 s (9 atoms, 288 k-points) to 2.7 min (18 atoms, 144 k-points) on 16 vCPUs, summing to 3.8 min.", "r²SCAN single point with band energies (9 atoms, 432 k-points, bands at 514 k-points): 15 s on 16 vCPUs (AMD EPYC).", "r²SCAN single point with density of states (9 atoms, 180 k-points, 1,440-point k-mesh for the density of states): 12 s on 16 vCPUs (AMD EPYC).", "r²SCAN+SOC single point with density of states (9 atoms, 180 k-points, 1,440-point k-mesh for the density of states): 30 s on 16 vCPUs (AMD EPYC).", "Together these used 5.5 vCPU-hours."]}}